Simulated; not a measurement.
{"formula": "TeO2", "space_group": "P2_12_12_1", "property": "core-level shift in X-ray photoemission", "of": {"line": "Te 3d", "reference": "NiTe₂, in space group 164"}, "method": {"name": "r²SCAN without spin–orbit coupling, with a core electron taken out of one atom in a supercell of 48 atoms, and the valence electrons relaxed (ΔSCF). Our own script subtracts the reference crystal's result", "program": "VASP 6.6.1, with our DFT code and pydefect 0.10.1 for a charged supercell's images", "known_error": "In our tests on 16 lines of oxides with a gap, 11 shifts were 0.4 to 1.5 eV above the measured ones, by 1.1 on average, and the others, which were Ti's and those of the narrow-gap Bi₂O₂Se, were up to 0.8 below them."}, "notes": ["The hole leaves the supercell charged. The screening part includes a correction of +0.50 eV for its periodic images, with the electrons' permittivity of 4.4 to 4.9 that our DFT code gives in r²SCAN.", "Counted from the valence band's top, as the known error's measurements of such crystals are too, a shift tells as much of that top as of the atom's charge. Counted from the Fermi level, as most spectra are, the line would lie higher by up to that top's real distance from the conduction band. The top is r²SCAN's, whose error differs between kinds of state, so a small shift between two crystals with unlike tops may be the functional's.", "A positive shift is a higher binding energy than the reference's. The initial-state part is from the level's depth in the ground state, and the screening part is positive where the hole is screened less well than in the reference. Satellites, vibrations and surfaces are left out.", "The level's depth is from the crystal's own cell, and the screening part from two runs of the supercell with the same settings, with the hole and without. There the hole's atom is a species of its own, and the others may have softer PAW files.", "The reference was calculated at its measured structure.", "The remaining notes are on the crystal's structure and ground state.", "The gap in r²SCAN is typically 20 to 30% too narrow, by our tests.", "With spin–orbit coupling a gap in r²SCAN is usually too narrow, so it needn't be nearer the real one than the gap without."], "values": {"binding_energy_from_the_valence_band_top_eV": 574.87, "binding_energy_shift_eV": 2.25, "initial_state_part_eV": 0.26, "screening_part_eV": 1.99, "counted_from": "the valence band's top", "reference_counted_from": "the Fermi level"}, "structure": {"cell": {"a": 4.433, "b": 4.882, "c": 8.785}, "sites": [["Te", "4a", 0.1184, 0.0321, 0.3975], ["O", "4a", 0.1712, 0.2464, 0.2246], ["O", "4a", 0.2252, 0.3572, 0.5397]], "relaxed_in": "r²SCAN", "starting_structure": "a measured one from the Crystallography Open Database"}, "ground_state": {"method": "r²SCAN", "program": "our DFT code", "energy_above_hull_meV_per_atom": 0, "magnetic_order": "none"}, "run_times": {"this_property": ["Our DFT code, r²SCAN DFPT permittivity and Born charges with their ground state (12 atoms, 48 k-points, further k-points of its own for the field's response): 16 s on 16 vCPUs (AMD EPYC).", "pydefect, image-charge correction: 4 s on 4 vCPUs (AMD EPYC).", "Its runs, timed or not, include those on its reference."]}}